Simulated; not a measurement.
{"series": "The residual resistivity of Ir (fcc) with Si on sites of Ir", "what_changes": "their number", "about": "These values are gathered from the members' own records, and the series may have further members that aren't given here. A pair of members is compared in the methods that have both. The methods disagree on it if two put it in opposite orders, each by more than any stated margin, and it's otherwise too close to tell if one is within that margin. Signs are counted likewise. A percentage is null where the mean size is within the margin. Agreement between methods doesn't show that they're right.", "quantities": [{"quantity": "the residual resistivity, in µΩ·cm", "methods_and_checks": ["The Kubo–Greenwood formula on plane-wave DFT in VASP, with our own extrapolation from an added scattering rate η to none, in three random supercells of about 200 sites, with their atoms at rest after relaxations by a learned potential and then PBEsol. The cells' scatter leaves a value unsure by several per cent or more, in all the methods alike, so close members' order is unsure. We didn't calculate whether a crystal would hold so much disorder. We compared about 680 of our results with about 3 defects for each 100 sites, in PBEsol, with the dilute limit by another method and program, which they needn't match exactly. In hosts with ample carriers, about 530 defects with no spin gave a median of 0.99 times that limit, with four fifths between 0.78 and 1.22 times, and all between 0.3 and 2.5. Another 70 weak scatterers, whose limit is under 5 µΩ·cm, gave 0.8 to 2.3 times, and 34 that were run with spin 0.2 to 1.9. In semimetals and other hosts with few carriers, 46 gave 0.1 to 3.3 times. That leaves out the cases that we call unresolved and ten whose guests lay in another place, and no larger amount was compared. The functionals share these errors, so their spread is no bound on them. This method narrowly passed its lab check on crystals. r²SCAN (or PBEsol, for three with moments) was off by a factor of 1.32 on average, where our limit for passing is 1.35, against the measured residual resistivities of 21 crystals with 2 to 26% of vacancies or solutes. It gave 0.6 to 1.3 times the measured value, but 3.5 times for one nitride whose perfect crystal is unstable. It put in the right order all ten pairs that differ only in amount, and whose measured values differ by over 20%. None had interstitials or exchanged atoms, and none was of NiAl, TiN, Ru, Mo, Rh or Ir."], "members": [{"member": "2.9 for each 100 of all its sites", "r²SCAN": 12.1, "PBEsol": 12.4, "LDA": 12.2}, {"member": "5.8 for each 100 of all its sites", "r²SCAN": 25.6, "PBEsol": 25.4, "LDA": 25.1}, {"member": "12.0 for each 100 of all its sites", "r²SCAN": 59.0, "PBEsol": 57.2, "LDA": 56.5}], "agreement": {"margin": 2.0, "all methods": {"on_each_member's_sign": {"agree": 3, "disagree": 0}, "on_each_pair's_order": {"agree": 3, "disagree": 0}}, "PBEsol against r²SCAN": {"on_each_member's_sign": {"agree": 3, "disagree": 0}, "on_each_pair's_order": {"agree": 3, "disagree": 0}, "mean_difference": -0.567, "mean_absolute_difference_as_percent_of_the_mean_size": 2.4, "mean_absolute_difference_in_changes_between_members_as_percent_of_their_mean_size": 4.5}, "LDA against r²SCAN": {"on_each_member's_sign": {"agree": 3, "disagree": 0}, "on_each_pair's_order": {"agree": 3, "disagree": 0}, "mean_difference": -0.967, "mean_absolute_difference_as_percent_of_the_mean_size": 3.2, "mean_absolute_difference_in_changes_between_members_as_percent_of_their_mean_size": 5.5}}}]}